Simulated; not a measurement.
{"formula": "CsCrSnCl6", "space_group": "P312", "property": "refractive index and optical absorption", "method": {"name": "r²SCAN+U+rVV10 by independent particles, moved to HSE06's gap, without excitons, local fields, phonons or spin–orbit coupling", "program": "dft", "known_error": "We have no test on magnets, and in our tests on 54 other crystals with direct gaps over 1.2 eV, it missed the refractive index measured below the gap by 3% on average."}, "notes": ["In a magnet one shift for all transitions is crude, and those within an ion's own shell, which colour many such crystals, are missing.", "The onsets share the error of HSE06's gap. In our tests on 44 magnetic insulators of 3d metals, HSE06 missed the measured gap, mostly an edge of absorption, by 0.7 eV on average, and was usually too wide.", "The remaining notes are on the crystal's structure and ground state.", "In our tests on five chlorides and bromides, the gap in r²SCAN with a U was up to 1.5 eV too narrow.", "r²SCAN+U+rVV10 can choose the wrong magnetic order, or give one to a crystal that really has none."], "caution": "Some of these results are doubtful; see the notes after them.", "structure": {"cell": {"a": 6.844, "c": 7.421}, "sites": [["Cs", "1a", 0, 0, 0], ["Cr", "1d", "1/3", "2/3", 0.5], ["Sn", "1f", "2/3", "1/3", 0.5], ["Cl", "6l", 0.0507, 0.3903, 0.3124]], "relaxed_in": "r²SCAN+U+rVV10 (U = 1 eV on Cr)", "starting_structure": "a calculated one from the Alexandria database"}, "values": {"refractive_index_at_long_wavelengths": 1.81, "electronic_permittivity": 3.27, "refractive_index_at_589_nm": 1.87, "refractive_index_at_589_nm_by_polarisation": {"across c": 1.89, "along c": 1.81}, "birefringence_at_long_wavelengths": 0.065, "birefringence_at_589_nm": 0.079, "abbe_number": 17, "onset_of_direct_absorption_at_1_per_μm_eV": 2.81, "onset_above_band_gap_eV": 0.05, "onset_of_direct_absorption_at_10_per_μm_eV": 4.13, "direct_absorption_at_589_nm_per_μm": 0, "efficiency_of_an_ideal_solar_cell_0.5_μm_thick_by_direct_absorption_percent": 1.8}, "ground_state": {"method": "r²SCAN+U+rVV10", "program": "dft", "energy_above_hull_meV_per_atom": 82, "magnetic_order": "antiferromagnetic"}, "notes_on_the_results": {"notes": ["Every transition is moved up by 0.90 eV, which makes the least direct gap 2.77 eV, as in HSE06. That is also its band gap, to within 0.02 eV.", "The transition across r²SCAN+U+rVV10's least direct gap is forbidden or nearly so: its Kane energy 2|p|²/m is under 0.01 eV. The first transition at that point whose mean Kane energy is 1 eV or more lies 2.48 eV higher.", "Some polarisation reaches 1 per μm at 2.79 eV, but from 2.93 to 4.07 eV none does, and only at 4.10 eV do they all. By axis, it is first reached at 2.80 eV across c and 4.10 eV along c. In between, the strongest absorption falls back to 0.00 per μm, at 3.22 eV.", "Up to 10 eV, the mean ε₂, smoothed by 0.1 eV, has 5 peaks, of which the lowest in energy and the most prominent are 2.5 at 4.2 eV, 4.8 at 5.8 eV, 4.0 at 6.3 eV and 3.6 at 7.5 eV.", "Sunlight (AM1.5G) offers 3.5 mA/cm² above the band gap of 2.76 eV, of which a film 500 nm thick on a mirror, with no reflection at its front, absorbs 0.8. With only the radiative loss of a perfect absorber with that gap, a film's efficiency would be 1.8%.", "The order of its spins splits polarisations that the given structure makes alike, so the spread of the onsets is unsure, and the birefringence may owe something to that order.", "A weaker band lies below the main absorption, and the onset at 1 per μm may be either's."]}, "run_times": {"this_property": ["HSE06 single point with band energies (18 atoms, 12 k-points, bands at 3 k-points, spin-polarised): 1.7 min on 16 vCPUs (Intel Xeon).", "r²SCAN+U+rVV10 single point with independent-particle optics (18 atoms, 96 k-points, 193 bands, k·p interpolation between the k-points, spin-polarised): 2.7 min on 16 vCPUs (Intel Xeon).", "r²SCAN+U+rVV10 single point with independent-particle optics (18 atoms, 96 k-points, 1 k-point for the optics, 46 empty bands, spin-polarised): 2.0 min on 16 vCPUs (Intel Xeon).", "Together these used 1.7 vCPU-hours."]}}